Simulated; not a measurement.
{"formula": "RbK4Np3O12", "space_group": "Im-3m", "property": "effective masses", "method": {"name": "r²SCAN without spin–orbit coupling or phonons, as the bare bands' conductivity masses, averaged over each edge's carriers at 300 K", "program": "The DFT code and BoltzTraP2 26.3.1"}, "notes": ["The distance to the next band is the least at one k-point, among the states within 0.1 eV of the edge.", "The moments are held in their order, which a real crystal may have lost at 300 K. Another order, even of nearly the same energy, can halve or double a heavy mass.", "Values are capped at 50 mₑ. A heavier mass is only rough, and the interpolation's noise can make it far too light.", "In reality an actinide's 5f bands are much changed by spin–orbit coupling and by correlation, which are left out, so the figures for any edge that is made of them are only a rough guide.", "The remaining notes are on the crystal's structure and ground state.", "A partly filled 5f shell has several states in r²SCAN, and a calculation can end in one that is up to 0.1 eV per atom above the lowest, with another gap and another ranking of the magnetic orders.", "The ground state's moments on neptunium are the spins alone, without the orbital moments that spin–orbit coupling brings. The real moments on neptunium, and their order, may be quite different, or they may vanish.", "r²SCAN puts the filled 5f levels of neptunium too high and the empty ones too low, so the real gap may be much wider than r²SCAN's, as it was by 1.5 to 2 eV in our tests of three dioxides.", "With spin–orbit coupling a gap in r²SCAN is usually too narrow, so it needn't be nearer the real one than the gap without.", "r²SCAN can choose the wrong magnetic order, or give one to a crystal that really has none."], "caution": "Some of these results are doubtful; see the notes after them.", "structure": {"cell": {"a": 8.771}, "sites": [["Rb", "2a", 0, 0, 0], ["K", "8c", 0.25, 0.25, 0.25], ["Np", "6b", 0, 0.5, 0.5], ["O", "12d", 0.25, 0, 0.5], ["O", "12e", 0.291, 0, 0]], "relaxed_in": "r²SCAN", "starting_structure": "a calculated one from the Alexandria database"}, "values": {"electron_mass_mₑ": "over 50", "electron_density_of_states_mass_mₑ": 29, "effective_density_of_conduction_states_at_300_K_per_cm3": 4e+21, "conduction_bottom_at": "H", "distance_to_the_next_conduction_band_of_its_spin_eV": 0.45, "hole_mass_mₑ": "over 50", "hole_density_of_states_mass_mₑ": 31, "effective_density_of_valence_states_at_300_K_per_cm3": 4.2e+21, "valence_top_at": "Γ", "distance_to_the_next_valence_band_of_its_spin_eV": 0.6}, "ground_state": {"method": "r²SCAN", "program": "dft", "energy_above_hull_meV_per_atom": 36, "magnetic_order": "antiferromagnetic"}, "notes_on_the_results": {"notes": ["Electrons, whose edge lies at H: 730 mₑ in all directions. Their density-of-states mass, with all bands and valleys, is 29.2 mₑ. At the edge's own wavevector, the next band of its spin lies 0.58 eV higher. Among the states within 0.1 eV of the edge, that vertical distance falls to about 0.45 eV.", "Holes, whose edge lies at Γ: 990 mₑ in all directions. Their density-of-states mass, with all bands and valleys, is 30.5 mₑ. At the edge's own wavevector, the next band of its spin lies 0.62 eV lower. Among the states within 0.1 eV of the edge, that vertical distance falls to about 0.60 eV.", "HSE06 puts the valence top at N, so the holes' masses may differ from these.", "The gap of these bands, 0.55 eV, is well under HSE06's, 2.85, so their edges may be other states than the real ones, or have other shapes.", "The remaining notes are on the crystal's structure and ground state.", "A distortion to a lower symmetry shifts atoms by up to 0.07 Å, which is averaged out in the structure that is given."], "on_the_method": {"known_error": "We have no test on magnets or on bands as narrow as its electrons' and holes', whose masses depend strongly on the functional, and whose real carriers often hop as small polarons."}}, "run_times": {"this_property": ["r²SCAN single point with band energies, 4 runs (20 atoms, 108 k-points, spin-polarised): from 25 s (bands at 40 k-points) to 2.6 min (bands at 320 k-points) on 16 vCPUs, summing to 4.6 min.", "BoltzTraP2, band interpolation and Boltzmann transport (20 atoms, 6 bands, 38 irreducible k-points): 3 s on 4 vCPUs (AMD EPYC).", "Together these used 74 vCPU-minutes."]}}